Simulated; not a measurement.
{"title": "InCH₃(g) + NH₂* → NH(InH(CH₃))*, at a surface In atom on otherwise H-covered InN(0001)", "sort": "insertion in a surface bond", "process": "epitaxy on InN from the vapour, or its doping, pretreatment or contamination", "equation": "InCH₃(g) + NH₂* → NH(InH(CH₃))*", "surface": "H-covered InN(0001): the face that ends in In. Three top atoms in four bear H, except at the reacting site. The site is two neighbouring top atoms (In and In), of which the first bears NH₂ and the second H. The step takes place at the first of those two atoms. In the equation, * marks a group on the surface.", "molecules": ["monomethylindium"], "series": [{"series": "insertion in a surface bond, as the crystal changes (reaction: InCH₃(g) + NH₂* → NH(InH(CH₃))*; face: (0001); cover of the other sites: H; other atom's group: H)", "what_changes": "the crystal", "here": "InN, at a surface In atom, with one top atom in four uncovered"}, {"series": "insertion in a surface bond, as the reaction changes (crystal: InN; face: (0001); cover of the other sites: H; other atom's group: H; at a surface In atom, with one top atom in four uncovered)", "what_changes": "the reaction", "here": "InCH₃(g) + NH₂* → NH(InH(CH₃))*"}], "method": {"slab": "The slab has 8 atomic layers, and was built at the bulk's r²SCAN+rVV10 lattice constants. Its lowest two layers are held, as is the underside's ending of H on three dangling bonds in four and BF₃ on the fourth. The top's reconstruction and cover were chosen, and weren't tested against others. For this record DFT relaxed all but the 45 held atoms of the slab's 128 (In₄₈B₃N₄₉H₁₉F₉), in a periodic cell of 12.25 by 12.25 Å at 120° (1.30 nm²) that is 30 Å high.", "dft": "Plane-wave PAW DFT in our DFT code, with a cutoff of 570 eV (around which the plane waves fade out), a 2×2 mesh of k-points shifted from Γ by 0.5 and 0.5 of a step, Gaussian smearing of 0.02 eV and a dipole correction. Each gas is one molecule in a box, at the same cutoff. Structures were converged on r²SCAN+rVV10's own forces, to 0.03 eV/Å unless a doubt says otherwise, by our optimiser, in which a learned potential only chooses the next point. Each energy is then a single point with a search for lower electronic states, magnetic ones included. The values in HSE06-D3(BJ), rev-vdW-DF2 and RPBE are such single points on r²SCAN+rVV10's structures, and not those methods' own minima or saddles. RPBE has no dispersion term, so can put a state that dispersion binds, as it does a large adsorbed molecule, far too high.", "search": "Paths were searched with the potential PET-MAD (PET-MAD-S 1.6, learned from r²SCAN without spin), with D3(BJ) added. From 2 choices of reacting atoms it relaxed 144 poses with the bonds half made, tried to climb from 22 of them to saddles, and drove the bonds from 10 other starts, and found 10 paths, repeats included. 3 of the lowest paths were then tried in DFT. The record gives one that runs downhill from the gas if there is one, and otherwise the lowest, preferring those without side reactions. Each saddle has a negative curvature in DFT, and was followed down on both sides. A lower path, or another reaction altogether, may exist. Any barrier between the gas and the path's start wasn't searched for in DFT.", "zero_point_terms": "They are harmonic, from the vibrations of 10 atoms at and around the reacting bonds, with all the others held. Each is for r²SCAN+rVV10's own states, and needn't suit a method whose value is between others.", "warnings": "The optimiser's points go through the program's interface for dynamics, which can warn of a trajectory's energy whenever the search jumps to an unrelated structure. A real change of electronic state at a given structure shows against its single point, and is then listed as a doubt."}, "known_errors": ["This sort of step hasn't been checked against measurements. Where 17 of our saddles' energies from the gas were set against experiments, mostly for small molecules on silicon and metals, r²SCAN+rVV10 was off by 0.38 eV on average (70% of their mean size), and too low in 16. On the same structures the error was 0.30 eV (55%) in rev-vdW-DF2, 0.28 eV (51%) in RPBE.", "In 94 random steps of this kind, a second search with two to four times the tries found a path more than 0.1 eV lower, or one with no barrier, in 6, where barriers averaged 1.0 eV. Six slower ones hadn't ended, and neither search can find a mechanism that wasn't among its routes.", "On our structures, mostly of non-metals, VASP's single points repeated 133 of r²SCAN+rVV10's barriers to 0.008 eV on average (1% of their mean size), and 159 reaction energies to 0.012 eV (1%). A finer k-mesh moved such values by under 0.01 eV on average (under 1%), and by 0.17 eV at most.", "Energies are electronic ones, extrapolated to no smearing, with no zero-point, thermal or entropy terms and no spin–orbit coupling. They hold for this slab and coverage, and the slab's size wasn't varied for this case."], "doubts": ["Some of these results are doubtful; see the notes after them."], "reacting_bonds": {"site_and_mechanism": "the In atom enters the N–H bond", "bonds_to_form": ["In129–N126", "In129–H127"], "bonds_to_break": ["N126–H127"]}, "outcome": "Two saddles were found on the path.", "values": [{"quantity": "barrier", "definition": "The energy of saddle 1 less that of the adsorbed complex. The path itself starts 0.70 eV above the latter, and no barrier between those two was calculated. The barrier leaves out saddle 2, since intermediate 1 already has the bonding of the path's end, but for which of some like atoms is which.", "eV": {"r²SCAN+rVV10": 2.29, "HSE06-D3(BJ)": 2.49, "rev-vdW-DF2": 2.15, "RPBE": 2.2}, "agreement": "The slab's 3 methods with dispersion span 0.34 eV, or 15% of r²SCAN+rVV10's value.", "zero_point_term_to_add_eV": {"r²SCAN+rVV10": -0.2}}, {"quantity": "saddle's energy from the gas", "definition": "The energy of saddle 1 less that of the reactants apart. It's negative where the saddle lies below the gas's level.", "eV": {"r²SCAN+rVV10": -0.35, "HSE06-D3(BJ)": -0.22, "rev-vdW-DF2": -0.08, "RPBE": 0.51}, "agreement": "The slab's 3 methods with dispersion agree on the sign, and span 0.27 eV, or 77% of r²SCAN+rVV10's value. RPBE, without dispersion, has the opposite sign to r²SCAN+rVV10.", "zero_point_term_to_add_eV": {"r²SCAN+rVV10": -0.12}}, {"quantity": "reverse barrier", "definition": "The energy of saddle 1 less that of the path's end. It's the largest such rise on the way back from the path's end.", "eV": {"r²SCAN+rVV10": 0.72, "HSE06-D3(BJ)": 0.84, "rev-vdW-DF2": 0.57, "RPBE": 0.65}, "agreement": "The slab's 3 methods with dispersion span 0.27 eV, or 38% of r²SCAN+rVV10's value.", "zero_point_term_to_add_eV": {"r²SCAN+rVV10": -0.04}}, {"quantity": "adsorption energy", "definition": "The energy of the adsorbed complex less that of the reactants apart. It's negative where the gas binds. The value includes a change of the surface's own, in which In6–N126 parted. Only places near the reacting sites were searched.", "eV": {"r²SCAN+rVV10": -2.64, "HSE06-D3(BJ)": -2.71, "rev-vdW-DF2": -2.23, "RPBE": -1.69}, "agreement": "The slab's 3 methods with dispersion agree on the sign, and span 0.48 eV, or 18% of r²SCAN+rVV10's value. RPBE, without dispersion, has the same sign as r²SCAN+rVV10.", "zero_point_term_to_add_eV": {"r²SCAN+rVV10": 0.08}}, {"quantity": "reaction energy", "definition": "The energy of the path's end less that of the reactants apart. It's negative where the step releases energy. The product is the minimum in which this path ends, and may not be the lowest.", "eV": {"r²SCAN+rVV10": -1.06, "HSE06-D3(BJ)": -1.06, "rev-vdW-DF2": -0.65, "RPBE": -0.14}, "agreement": "The slab's 3 methods with dispersion agree on the sign, and span 0.41 eV, or 39% of r²SCAN+rVV10's value. RPBE, without dispersion, has the same sign as r²SCAN+rVV10.", "zero_point_term_to_add_eV": {"r²SCAN+rVV10": -0.08}}], "rate_constants": {"about": "log₁₀ of rates in s⁻¹ over one saddle at one site, by harmonic transition-state theory. Each takes its method's energies, and r²SCAN+rVV10's quantum vibrations of the atoms that the zero-point terms cover, with those under 50 cm⁻¹ raised to that. The spread is that of the methods with dispersion. It isn't the whole error, since tunnelling, other paths, anharmonic motion and the other atoms' entropy are left out. None is given where a barrier is too low for the theory, or from a molecule that the method binds by under 3kT. They haven't been checked against measurements, and aren't rates of growth or etching.", "tables": [{"of": "From the adsorbed complex over saddle 1. The molecule can desorb instead, so this doesn't rank gases by how readily they react.", "rates": [{"celsius": 400, "log10_per_second": {"r²SCAN+rVV10": -3.1, "HSE06-D3(BJ)": -4.5, "rev-vdW-DF2": -2.0, "RPBE": -2.4}, "spread_in_decades": 2.5}, {"celsius": 550, "log10_per_second": {"r²SCAN+rVV10": -0.1, "HSE06-D3(BJ)": -1.3, "rev-vdW-DF2": 0.8, "RPBE": 0.4}, "spread_in_decades": 2.1}, {"celsius": 700, "log10_per_second": {"r²SCAN+rVV10": 1.9, "HSE06-D3(BJ)": 0.9, "rev-vdW-DF2": 2.6, "RPBE": 2.4}, "spread_in_decades": 1.7}]}, {"of": "Backwards from the path's end over saddle 1.", "rates": [{"celsius": 400, "log10_per_second": {"r²SCAN+rVV10": 7.1, "HSE06-D3(BJ)": 6.2, "rev-vdW-DF2": 8.2, "RPBE": 7.6}, "spread_in_decades": 2.0}, {"celsius": 550, "log10_per_second": {"r²SCAN+rVV10": 8.0, "HSE06-D3(BJ)": 7.3, "rev-vdW-DF2": 8.9, "RPBE": 8.4}, "spread_in_decades": 1.6}, {"celsius": 700, "log10_per_second": {"r²SCAN+rVV10": 8.7, "HSE06-D3(BJ)": 8.1, "rev-vdW-DF2": 9.5, "RPBE": 9.0}, "spread_in_decades": 1.4}]}]}, "states": {"about": "All of these are r²SCAN+rVV10's, unless a key names another method. An atom's number is its place in the cell, and a bonded neighbour is any atom within about 1.3 times the sum of the covalent radii, which at a saddle can be a mere contact. Energies count from the surface before the step, with any arriving gas far away. An imaginary wavenumber is from DFT's curvature along a direction that the optimiser's model gave, so its size is a lower limit. Stiff vibrations are the harmonic ones above 1300 cm⁻¹, of the atoms around the reacting bonds alone. A slab's gap and edges are those of the whole thin slab at its k-points, surface states and underside included, so they aren't the material's own. Those points omit Γ, so they can overstate even the slab's gap, and serve only to compare states. Where a molecule has no bound empty level, its LUMO is a state of its box. The dipole is the whole cell's, and is positive where its positive end is on top.", "in_order": [{"state": "the surface before the step", "is": "a minimum", "lengths_Å": {"N126–H127": 1.02}, "stiff_vibrations_per_cm": [1536, 3425, 3518], "bonded_neighbours_Å": {"N126": "H128 1.02, H127 1.02, In6 2.28, In1 2.28", "H127": "N126 1.02"}, "bader_charges_e": {"N126": -1.27, "H127": 0.38}, "gap_eV": {"r²SCAN+rVV10": 1.36, "HSE06-D3(BJ)": 1.98}, "band_edges_from_the_vacuum_eV": {"r²SCAN+rVV10": {"highest_filled": -6.23, "lowest_empty": -4.87}, "HSE06-D3(BJ)": {"highest_filled": -6.67, "lowest_empty": -4.68}}, "dipole_e_Å": 1.06}, {"state": "the arriving gas", "is": "a molecule of InCH₃", "stiff_vibrations_per_cm": [1430, 1431, 2988, 3074, 3076], "bonded_neighbours_Å": {"In129": "C130 2.23"}, "bader_charges_e": {"In129": 0.51}, "homo_lumo_gap_eV": {"r²SCAN+rVV10": 2.76, "HSE06-D3(BJ)": 3.22}}, {"state": "the adsorbed complex", "is": "a minimum off the path, the lowest that was found with the gas whole, which may lie at another site", "energy_eV": -2.64, "lengths_Å": {"In129–In6": 2.78, "In129–N126": 2.27}, "stiff_vibrations_per_cm": [1446, 1451, 1547, 3044, 3134, 3145, 3443, 3522], "bonded_neighbours_Å": {"In6": "N20 2.19, N16 2.20, N17 2.21, In129 2.78", "N126": "H128 1.02, H127 1.02, In1 2.18, In129 2.27", "In129": "H125 2.09, C130 2.16, N126 2.27, In6 2.78"}, "bader_charges_e": {"In6": 1.1, "N126": -1.27, "In129": 0.91, "sum over the atoms from the gas": 0.58}, "gap_eV": {"r²SCAN+rVV10": 1.13, "HSE06-D3(BJ)": 1.6}, "dipole_e_Å": 1.25, "other_bonds_since_the_reactants": "In6–In129 and H125–In129 formed, and In6–N126 parted"}, {"state": "the path's start", "is": "a minimum", "energy_eV": -1.94, "lengths_Å": {"In129–N126": 2.19, "In129–H127": 2.72, "N126–H127": 1.02}, "other_bonds_since_the_reactants": "H119–In129 and H124–In129 formed, and In6–N126 parted"}, {"state": "saddle 1", "is": "a saddle", "energy_eV": -0.35, "lengths_Å": {"In129–N126": 2.08, "In129–H127": 3.12, "N126–H127": 1.69}, "angles_deg": {"H127–N126–In129": 112, "N126–H127–In129": 38}, "imaginary_wavenumber_per_cm": 1010, "stiff_vibrations_per_cm": [1450, 1454, 3056, 3149, 3156, 3454], "bonded_neighbours_Å": {"N126": "H128 1.02, In129 2.08, In1 2.14", "H127": "In6 1.88", "In129": "H119 1.94, H124 1.97, N126 2.08, C130 2.14"}, "bader_charges_e": {"N126": -1.29, "H127": -0.07, "In129": 1.32, "sum over the atoms from the gas": 1.04}, "gap_eV": {"r²SCAN+rVV10": 0.48, "HSE06-D3(BJ)": 0.81}, "dipole_e_Å": 1.42, "other_bonds_since_the_reactants": "In6–H127, H119–In129 and H124–In129 formed, and In6–N126 parted"}, {"state": "intermediate 1", "is": "a minimum", "energy_eV": -1.04, "lengths_Å": {"In129–N126": 2.02, "In129–H127": 4.26, "N126–H127": 3.49}, "other_bonds_since_the_reactants": "In6–H127, H119–In129 and H124–In129 formed, and In6–N126 parted"}, {"state": "saddle 2", "is": "a saddle", "energy_eV": -0.81, "lengths_Å": {"In129–N126": 1.98, "In129–H127": 3.05, "N126–H127": 3.23}, "angles_deg": {"H127–N126–In129": 67, "N126–H127–In129": 37}, "imaginary_wavenumber_per_cm": 30, "stiff_vibrations_per_cm": [1450, 1453, 1657, 3051, 3149, 3158, 3510], "bonded_neighbours_Å": {"N126": "H128 1.02, In129 1.98, In1 2.09", "H127": "In6 1.76", "In129": "H119 1.92, N126 1.98, C130 2.13"}, "bader_charges_e": {"N126": -1.38, "H127": -0.39, "In129": 1.34, "sum over the atoms from the gas": 1.08}, "gap_eV": {"r²SCAN+rVV10": 1.36, "HSE06-D3(BJ)": 1.99}, "dipole_e_Å": 1.44, "other_bonds_since_the_reactants": "In6–H127 and H119–In129 formed, and In6–N126 parted"}, {"state": "the path's end", "is": "a minimum", "energy_eV": -1.06, "lengths_Å": {"In129–N126": 2.01, "In129–H127": 2.01, "N126–H127": 3.04}, "stiff_vibrations_per_cm": [1439, 1453, 1471, 3052, 3152, 3154, 3520], "bonded_neighbours_Å": {"N126": "H128 1.02, In129 2.01, In1 2.07", "H127": "In6 1.85, In129 2.01", "In129": "H127 2.01, H119 2.04, N126 2.01, C130 2.14"}, "bader_charges_e": {"N126": -1.41, "H127": -0.45, "In129": 1.35, "sum over the atoms from the gas": 1.07}, "gap_eV": {"r²SCAN+rVV10": 1.05, "HSE06-D3(BJ)": 1.77}, "dipole_e_Å": 1.28, "other_bonds_since_the_reactants": "In6–H127 and H119–In129 formed, and In6–N126 parted"}]}, "structures": {"about": "Positions in Å of the reacting groups and the atoms that hold them, with the vacuum along +z. The slab is periodic in its plane, so two bonded atoms may be printed a cell apart. The minima and saddles are r²SCAN+rVV10's.", "the path's start": "In1 4.06 -0.01 17.16; In6 4.06 3.54 17.39; H119 7.05 1.39 19.06; H124 7.07 -1.46 19.04; N126 4.34 -0.10 19.37; H127 3.79 0.65 19.80; H128 3.91 -0.96 19.69; In129 6.42 -0.05 20.05; C130 6.79 -0.04 22.16; H131 7.86 -0.15 22.34; H132 6.45 0.91 22.58; H133 6.25 -0.86 22.62", "saddle 1": "In1 4.07 0.05 17.24; In6 4.08 3.46 17.51; H119 7.19 1.51 19.01; H124 6.96 -1.30 19.03; N126 4.35 0.64 19.27; H127 4.16 2.30 18.98; H128 3.59 0.37 19.90; In129 6.22 0.21 20.07; C130 7.11 0.09 22.01; H131 8.17 -0.12 21.89; H132 6.97 1.04 22.53; H133 6.64 -0.71 22.59", "saddle 2": "In1 4.07 -0.01 17.23; In6 4.09 3.51 17.39; H119 6.95 1.70 19.01; H124 7.16 -1.56 19.12; N126 4.12 0.28 19.29; H127 4.35 3.49 19.12; H128 3.57 -0.37 19.85; In129 5.68 1.00 20.28; C130 6.60 1.49 22.13; H131 7.68 1.34 22.03; H132 6.40 2.54 22.35; H133 6.21 0.87 22.93", "the path's end": "In1 4.08 -0.01 17.28; In6 4.09 3.51 17.21; H119 6.90 1.94 19.04; H124 7.24 -1.77 19.14; N126 4.13 0.38 19.31; H127 4.40 3.39 19.04; H128 4.01 -0.41 19.93; In129 5.18 1.90 20.12; C130 5.76 2.82 21.96; H131 6.84 2.71 22.08; H132 5.51 3.88 21.90; H133 5.24 2.36 22.79"}, "notes_on_the_results": {"doubts": ["As relaxed, the surface differs from the surface as it was built and described: it has gained 1 In–N bond.", "The path's start lies 0.70 eV above the adsorbed complex. No path up to it was converged, so a higher saddle may lie there. Or a much easier way may start from that complex.", "A lower electronic state turned up at the path's start, and was relaxed there. The path itself was followed in a higher one.", "In the path's start the total moment doesn't fit the number of electrons, since levels are partly filled. That is no true spin state of one reacting site."]}, "run_times": ["relaxations with the learned potential PET-MAD and D3(BJ) (128 atoms): 89 s on 8 vCPUs (Intel Xeon).", "search for the step's paths with the learned potential PET-MAD and D3(BJ) (133 atoms): 2,506 s on 16 vCPUs (Intel Xeon).", "r²SCAN+rVV10 relaxation in our DFT code, with the learned potential PET-MAD choosing the steps, 6 runs (128 to 133 atoms): 77 to 916 s each on 16 vCPUs (AMD EPYC, Intel Xeon).", "r²SCAN+rVV10 single point in our DFT code, with a search for lower electronic states, 11 runs (128 to 133 atoms): 181 to 3,499 s each on 16 vCPUs (AMD EPYC, Intel Xeon).", "r²SCAN+rVV10 relaxation of a molecule in our DFT code, with the learned potential PET-MAD choosing the steps (5 atoms): 23 s on 8 vCPUs (AMD EPYC).", "r²SCAN+rVV10 single point of a molecule in our DFT code, with a search for lower electronic states (5 atoms): 34 s on 8 vCPUs (AMD EPYC).", "r²SCAN+rVV10 search for saddles and their ends in our DFT code, with the learned potential PET-MAD choosing the steps (133 atoms): 3,259 s on 16 vCPUs (AMD EPYC).", "rev-vdW-DF2 single point of a molecule in our DFT code, with a search for lower electronic states (5 atoms): 37 s on 8 vCPUs (Intel Xeon).", "RPBE single point of a molecule in our DFT code, with a search for lower electronic states (5 atoms): 22 s on 8 vCPUs (Intel Xeon).", "HSE06-D3(BJ) single point of a molecule in our DFT code, with a search for lower electronic states (5 atoms): 44 s on 8 vCPUs (Intel Xeon).", "rev-vdW-DF2 single point in our DFT code, with a search for lower electronic states (128 atoms): 114 s on 16 vCPUs (AMD EPYC).", "RPBE single point in our DFT code, with a search for lower electronic states (128 atoms): 132 s on 16 vCPUs (AMD EPYC).", "HSE06-D3(BJ) single point in our DFT code, with a search for lower electronic states (128 atoms): 29 s on one H200.", "rev-vdW-DF2 single points on 4 structures in our DFT code, with a search for lower electronic states (133 atoms): 1,035 s on 16 vCPUs (AMD EPYC).", "RPBE single points on 4 structures in our DFT code, with a search for lower electronic states (133 atoms): 758 s on 16 vCPUs (AMD EPYC).", "HSE06-D3(BJ) single points on 4 structures in our DFT code, with a search for lower electronic states (133 atoms): 6,253 s on 16 vCPUs (Intel Xeon).", "r²SCAN+rVV10 force constants by finite differences in our DFT code, 5 runs (128 to 133 atoms): 587 to 3,002 s each on 16 vCPUs (AMD EPYC, AMD EPYC 9755, Intel Xeon).", "r²SCAN+rVV10 force constants by finite differences in our DFT code (5 atoms): 134 s on 8 vCPUs (Intel Xeon)."]}